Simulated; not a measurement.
{"formula": "Rb2Bi2PaS6", "space_group": "C2/m", "property": "Bader charges", "method": {"name": "r²SCAN+rVV10, with Bader's analysis of the density", "program": "our DFT code", "known_error": "In our tests on over 100 crystals, our DFT code's and VASP's mean charges of an element differed by 0.01 e in the median, and by about 0.3 e at most, in perchlorates, where our DFT code's match a calculation with all the electrons."}, "notes": ["A Bader charge is not an oxidation state: in a salt it's usually smaller, and in an alloy it also counts how the atoms share the space.", "Our own script averages the atoms' charges, and gives any maximum of the density on a bond between two like atoms of a non-metal or metalloid to those atoms.", "The values leave out spin–orbit coupling.", "The remaining notes are on the crystal's structure and ground state.", "Few compounds of Pa have been made, so a missing competing phase is likelier than usual.", "A partly filled 5f shell has several states in r²SCAN, and a calculation can end in one that is up to 0.1 eV per atom above the lowest, with another gap and another ranking of the magnetic orders.", "r²SCAN puts the filled 5f levels of protactinium too high and the empty ones too low, so the real gap may be much wider than r²SCAN's.", "The ground state's two gaps alone don't show whether spin–orbit coupling has inverted the bands.", "With spin–orbit coupling a gap in r²SCAN+rVV10 is usually too narrow, unless the bands are inverted, so it needn't be nearer the real one than the gap without.", "r²SCAN+rVV10 can choose the wrong magnetic order, or give one to a crystal that really has none."], "caution": "The crystal's structure or ground state is in some doubt; see the notes after the results.", "values": {"mean_charges_e": {"Rb": 0.82, "Bi": 1.38, "Pa": 2.23, "S": -1.11}, "mean_basin_volumes_Å3": {"Rb": 28.7, "Bi": 22.1, "Pa": 20.5, "S": 33.2}}, "structure": {"cell": {"a": 7.082, "b": 12.25, "c": 8.138, "beta": 107.43}, "sites": [["Rb", "4g", 0, 0.1704, 0], ["Bi", "4h", 0, 0.3328, 0.5], ["Pa", "2c", 0, 0, 0.5], ["S", "4i", 0.2548, 0, 0.3045], ["S", "8j", 0.2288, 0.1633, 0.6951]], "relaxed_in": "r²SCAN+rVV10", "starting_structure": "a calculated one from the Alexandria database"}, "ground_state": {"method": "r²SCAN+rVV10", "program": "our DFT code", "energy_above_hull_meV_per_atom": 28, "magnetic_order": "ferromagnetic", "kind_of_order_is_decided_in_this_method": false}, "notes_on_the_results": {"notes": ["The basins leave out 5% of the cell, where the density is under 0.001 electrons per bohr³.", "The remaining notes are on the crystal's structure and ground state.", "The ground state's moments on protactinium are the spins alone, without the orbital moments that spin–orbit coupling brings. The real moments on protactinium, and their order, may be quite different, or they may vanish.", "The magnetic order is undecided, since the lowest states are too close to rank with confidence. The spins lie 7.1 Å or more apart and hardly couple, so they would be paramagnetic at all but the lowest temperatures."]}, "run_times": {"this_property": ["Our DFT code, r²SCAN+rVV10 single point with Bader charges (11 atoms, 108 k-points, spin-polarised): 37 s on 16 vCPUs (Intel Xeon)."]}}